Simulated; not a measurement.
{"formula": "Ba12Au5In", "space_group": "Immm", "property": "Bader charges", "method": {"name": "r²SCAN, with Bader's analysis of an all-electron density by linearised augmented plane waves (LAPW), on the structure that was relaxed by PAW", "program": "The DFT code, after a first analysis in the DFT code", "known_error": "LAPW is used since a first analysis by PAW showed a very flat density between the atoms. There a small change of the density can create, remove or multiply the electrons outside the atoms, and the DFT code warns that even a small error or strain can change an atom's charge by over 1 e. We give no figure for LAPW's own error, and these values are for one functional, one volume and one k-mesh, and for its default basis. A larger basis can still change or remove a faint maximum."}, "notes": ["Sites are numbered by element in the order of the structure's list, and are given only where an element's atoms differ by 0.05 e or more.", "A Bader charge is not an oxidation state: in a salt it's usually smaller, and in an alloy it also counts how the atoms share the space.", "Our own script averages the atoms' charges, and gives any maximum of the density on a bond between two like atoms of a non-metal or metalloid to those atoms.", "Electrons between the atoms, as in an electride, count as an atom's unless the density has a maximum there.", "The values leave out spin–orbit coupling.", "The remaining notes are on the crystal's structure and ground state.", "r²SCAN can give a metal moments that are too large, or that the real one lacks, and can choose the wrong order."], "values": {"mean_charges_e": {"Ba": 0.87, "Au": -1.58, "In": -2.13}, "charges_of_unlike_sites_e": {"Ba1": 0.76, "Ba2": 0.9, "Ba3": 0.95, "Au1": -1.86, "Au2": -1.55, "Au3": -1.47}, "mean_basin_volumes_Å3": {"Ba": 38.2, "Au": 43.5, "In": 68.3}, "electrons_outside_the_atoms_per_formula_unit": 0.44}, "structure": {"cell": {"a": 10.852, "b": 11.605, "c": 11.973}, "sites": [["Ba", "8l", 0, 0.1775, 0.231], ["Ba", "8m", 0.3127, 0, 0.3388], ["Ba", "8n", 0.2839, 0.1729, 0], ["Au", "2a", 0, 0, 0], ["Au", "4g", 0, 0.334, 0], ["Au", "4j", 0.5, 0, 0.1232], ["In", "2c", 0.5, 0.5, 0]], "relaxed_in": "r²SCAN", "starting_structure": "a calculated one from the Alexandria database"}, "ground_state": {"method": "r²SCAN", "program": "dft", "energy_above_hull_meV_per_atom": 24, "magnetic_order": "ferrimagnetic"}, "notes_on_the_results": {"notes": ["The density has maxima away from the nuclei, whose 0.44 electrons per formula unit belong to no atom.", "Those maxima are faint: on the way to a nearby nucleus the density falls by at most 0.28%. The charges of a formula unit's atoms add up to the electrons outside the atoms, and so depend on them too.", "No other run in this record confirms LAPW's figures.", "The LAPW run was spin-polarised, and its cell of 18 atoms ended with an absolute magnetisation of 4.32 μB, for the first analysis's 4.31. Its warning lost_moment compares with the moments that it began with."]}, "run_times": {"this_property": ["r²SCAN single point with Bader charges, 2 runs (18 atoms, 5×5×5 k-mesh, spin-polarised): 3.6 to 7.4 min each on 16 vCPUs (AMD EPYC).", "r²SCAN all-electron LAPW single point with Bader charges (18 atoms, 5×5×5 k-mesh, spin-polarised): 39 min on 16 vCPUs (Intel Xeon).", "Together these used 13 vCPU-hours."]}}